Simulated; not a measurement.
{"formula": "Ti2V5W5", "space_group": "P3m1", "property": "relaxed structure and formation energy", "method": {"name": "r²SCAN", "program": "our DFT code", "known_error": "On magnetic metals in our tests, it missed measured formation enthalpies by 0.08 eV per atom and volumes by 2% on average. Its competing phases and elements may have used any of our builds. Put on one zero, their energies agreed within 0.13 meV per atom in nine of ten, but about one magnetic run in fifty ended in another state."}, "notes": ["A learned potential took the relaxation's first steps, and DFT finished it. No distortion of lower symmetry was looked for, except any that an order of spins or orbitals brings, so the crystal may be unstable against one.", "The values with spin–orbit coupling rest on a further run, with no atom moved and the spins started along c. All the others leave it out. In our tests on six compounds, our DFT code and VASP differed by 0.01 eV per atom on average in the coupling's effect on the formation energy.", "The hull is built from a list of measured and predicted phases of these elements, in the same method. Most of those were relaxed by a learned potential and then loosely by DFT, which in a few left the potential's cell as it was.", "In our tests the cohesive energies of 22 transition metals missed by 0.4 eV per atom on average, and a compound carries its elements' errors in proportion.", "The states at the Fermi level are averaged over about 0.1 eV.", "A label such as Ti1 counts that element's sites, in the structure's order.", "The formation energy is relative to ω-Ti (lower in r²SCAN than its usual form), bcc V and bcc W.", "Our list of phases has no other structure of this formula, so none was compared.", "r²SCAN can give a metal moments that are too large, or that the real one lacks, and can choose the wrong order."], "structure": {"cell": {"a": 4.387, "c": 10.771}, "sites": [["Ti", "1a", 0, 0, 0], ["Ti", "1a", 0, 0, 0.4971], ["V", "1a", 0, 0, 0.2478], ["V", "1a", 0, 0, 0.7459], ["V", "1b", "1/3", "2/3", 0.4087], ["V", "1b", "1/3", "2/3", 0.6595], ["V", "1c", "2/3", "1/3", 0.0868], ["W", "1b", "1/3", "2/3", 0.1623], ["W", "1b", "1/3", "2/3", 0.9113], ["W", "1c", "2/3", "1/3", 0.3331], ["W", "1c", "2/3", "1/3", 0.5827], ["W", "1c", "2/3", "1/3", 0.8318]], "relaxed_in": "r²SCAN", "before_relaxation": {"source": "a calculated one from the Alexandria database", "space_group": "P3m1", "cell": {"a": 4.392, "c": 10.81}, "sites": [["Ti", "1a", 0, 0, 0], ["Ti", "1a", 0, 0, 0.4974], ["V", "1a", 0, 0, 0.2483], ["V", "1a", 0, 0, 0.7451], ["V", "1b", "1/3", "2/3", 0.4097], ["V", "1b", "1/3", "2/3", 0.6608], ["V", "1c", "2/3", "1/3", 0.0864], ["W", "1b", "1/3", "2/3", 0.1641], ["W", "1b", "1/3", "2/3", 0.9119], ["W", "1c", "2/3", "1/3", 0.3322], ["W", "1c", "2/3", "1/3", 0.5822], ["W", "1c", "2/3", "1/3", 0.8307]]}}, "values": {"formation_energy_eV_per_atom": -0.041, "energy_above_hull_meV_per_atom": 29, "cohesive_energy_eV_per_atom": 6.09, "band_gap_eV": 0.0, "states_at_fermi_level_per_eV_per_atom": 0.82, "unenhanced_sommerfeld_coefficient_mJ_per_K2_per_mol_of_atoms": 1.92, "density_g_per_cm3": 11.74, "volume_Å3_per_atom": 14.96, "magnetic_order": "ferrimagnetic", "kind_of_order_is_decided_in_this_method": true, "net_moment_μB_per_formula_unit": 3.94, "formation_energy_with_spin_orbit_eV_per_atom": -0.029, "band_gap_with_spin_orbit_eV": 0.0, "states_at_fermi_level_with_spin_orbit_per_eV_per_atom": 0.84, "dimensions_of_bonding": 3, "is_polar": true, "nearest_neighbours_Å": {"V–W": 2.65, "Ti–V": 2.67, "W–W": 2.67}, "neighbours": {"Ti1": "5 V (1 at 2.67, 3 at 2.70 and 1 at 2.74 Å) and 9 W (3 at 2.71, 3 at 3.08 and 3 at 3.11 Å)", "Ti2": "8 V (5 at 2.68 to 2.71 and 3 at 3.08 Å) and 6 W (3 at 2.70 and 3 at 3.09 Å)", "V1": "2 Ti at 2.67 and 2.69 Å, 6 W (3 at 2.69 and 3 at 2.70 Å) and 6 V at 3.07 Å", "V2": "2 Ti at 2.68 and 2.74 Å, 9 W (3 at 2.70, 3 at 3.08 and 3 at 3.10 Å) and 3 V at 2.70 Å", "V3": "7 W (1 at 2.65, 3 at 2.66 and 3 at 3.15 Å), 4 V (1 at 2.70 and 3 at 3.07 Å) and 3 Ti at 2.71 Å", "V4": "7 W (3 at 2.66, 1 at 2.71 and 3 at 3.14 Å), 4 V at 2.70 Å and 3 Ti at 3.08 Å", "V5": "8 W (5 at 2.65 to 2.75 and 3 at 3.16 Å), 3 Ti at 2.70 Å and 3 V at 3.07 Å", "W1 and W3": "7 V at 2.65 to 2.70 Å, 4 W (1 at 2.69 to 2.70 and 3 at 3.13 Å) and 3 Ti at 3.08 to 3.09 Å", "W2": "4 W (3 at 2.67 and 1 at 2.70 Å), 3 Ti at 2.71 Å and 7 V (1 at 2.71, 3 at 3.10 and 3 at 3.16 Å)", "W4": "9 V (3 at 2.66, 3 at 3.08 and 3 at 3.15 Å), 2 W at 2.68 and 2.69 Å and 3 Ti at 2.70 Å", "W5": "4 W (3 at 2.67 and 1 at 2.68 Å), 7 V (3 at 2.70, 1 at 2.75 and 3 at 3.14 Å) and 3 Ti at 3.11 Å"}, "lowest_mixture_of_other_formulas": [{"formula": "V4W5", "space_group": "C2/m", "share_of_atoms": 0.75, "formation_energy_eV_per_atom": -0.09, "structure_is_from": "OQMD"}, {"formula": "TiV2", "space_group": "I4/mmm", "share_of_atoms": 0.125, "formation_energy_eV_per_atom": -0.016, "structure_is_from": "Alexandria"}, {"formula": "Ti", "share_of_atoms": 0.125}], "energy_above_that_mixture_meV_per_atom": 29}, "run_times": {"relaxation_and_ground_state": ["The learned potential PET-OMat, first guess at the structure, which DFT may not use (12 atoms): 7 s on 4 vCPUs (AMD EPYC).", "Our DFT code, r²SCAN single point, 2 runs (12 atoms, spin-polarised): 42 s (81 k-points) and 1.7 min (243 k-points, light settings) on 4 vCPUs (AMD EPYC).", "Our DFT code, r²SCAN relaxation, 4 runs (spin-polarised): from 23 s (12 atoms, 243 k-points, 6 steps) to 93 s (24 atoms, 288 k-points, 4 steps) on 16 vCPUs (AMD EPYC), summing to 3.9 min.", "Our DFT code, r²SCAN single point, 25 runs (12 atoms, light settings): from 14 s (243 k-points) to 2.1 min (243 k-points, spin-polarised) on 4 vCPUs (AMD EPYC), summing to 21 min.", "Our DFT code, r²SCAN single point, 26 runs (spin-polarised): from 16 s to 5.3 min (both of those: 24 atoms, 128 k-points, light settings) on 16 vCPUs, summing to 32 min.", "Our DFT code, r²SCAN single point with band energies (12 atoms, 576 k-points, bands at 139 k-points, spin-polarised): 40 s on 16 vCPUs (AMD EPYC).", "Our DFT code, r²SCAN single point with density of states (12 atoms, 144 k-points, 1,152-point k-mesh for the density of states, spin-polarised): 18 s on 16 vCPUs (AMD EPYC).", "Our DFT code, r²SCAN+SOC single point with density of states (12 atoms, 144 k-points, 1,152-point k-mesh for the density of states): 63 s on 16 vCPUs (AMD EPYC).", "Together these used 12 vCPU-hours."]}}